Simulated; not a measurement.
{"fragment": "SiH3Cl", "formula": "SiH3Cl", "covered_by": "(EtCp)*, 3 in the cell, or 1.9 a nm²", "abbreviations": {"EtCp": "ethylcyclopentadienyl, C7H9"}, "face": "CoSi(100)", "about": "Part of a network of reactions for the thermal atomic layer deposition of CoSi on itself. The slab was cut from the crystal at rev-vdW-DF2's lattice (a = 4.419 Å), and is 7.5 Å thick, with its lowest 50% of atoms held and Co and Si outermost. In rev-vdW-DF2 it had the lowest surface energy, by only 1 to 3%, of 29 endings of 6 low-index faces that aren't polar, each in its smallest cell, at chemical potentials midway between those of the film's equilibria with its two neighbouring solids. In rev-vdW-DF2's tests of this slab with Cl, CO and an adatom, a finer k-mesh than the energies' moved an energy of adsorption by up to 0.008 eV (0.5%), a wider cell (where the site was the same) by 0.005 eV (0.3%), and more held layers by 0.01 eV (0.7%), where the percentages are of those energies' mean size. The clean slab has no moment in rev-vdW-DF2, but r²SCAN+rVV10 has a magnetic state that is 20 meV an atom lower, which isn't used.", "method": "Plane-wave PAW DFT in our DFT code. rev-vdW-DF2 made the structures and vibrations, from starts that learned potentials proposed, and r²SCAN+rVV10, optB88-vdW and RPBE are single points on those structures. optB88-vdW is close kin to rev-vdW-DF2, so their agreement shows little. RPBE has no dispersion, so it binds large fragments too weakly, to the slab and to each other. A star marks what is adsorbed. Energies are electronic, with no zero-point energy unless they say so. PET-MAD ran with D3 dispersion. The slab is Co64Si64, with its lowest 64 atoms held, in a cell of 1.56 nm² by 27.5 Å, with a dipole correction. Its k-mesh is 2×2 shifted for structures and 2×2 shifted for energies, which are extrapolated from a Gaussian smearing of 0.2 eV. Each energy had a search for lower electronic states. rev-vdW-DF2's also tested for a magnet, and the other methods have spin only where it found one. In a bond or a structure the slab's atoms are marked (s) and the layer's (l), and z is from the slab's highest atom under the layer alone. Atoms count as bonded within 1.22 times the sum of their covalent radii plus 0.1 Å, and hollows of different stacking aren't told apart. Wavenumbers are with the slab held still, so by the reduced mass the stretch of a bond to one of its atoms is too low, by up to about half where that atom is much the lighter. The layer is held still too, so the stretch of a heavy atom's bond to one of its light atoms can be several times too low. The layer's copies are spectators, and whatever the equation names is added to them. Every structure has that same count, which stay whole on the slab but are arranged anew, and its energy is taken against the layer alone, as its own search arranged it, which needn't be the lowest way. What is added can squeeze the spectators into the rest of a small cell, which can cost more than on a wide face at this coverage. Only a metal atom that is added, bare or in a complex, may bond to spectators, and not if one of its ligands is their like. Any other bond to one counts as another species, and so as another step. Whether such a layer would form, or last at a process's temperature, isn't tested here.", "the_layer_alone_in_rev-vdW-DF2": {"copies_by_their_bonds": {"C to 1 Co (×2); C to 1 Si": 3}}, "known_errors": ["Against 9 binding energies of H, O and small molecules on Ru, Rh and Ir, derived from measurements, the mean absolute error was 0.33 eV (29% of the mean size) in rev-vdW-DF2, 0.49 (43%) in r²SCAN+rVV10, 0.33 (29%) in optB88-vdW and 0.29 (25%) in RPBE. In rev-vdW-DF2, all of them were too strong. RPBE's error is mostly that of NH₃ and two alkanes, which it binds too weakly or not at all. In rev-vdW-DF2, 7 differences between them of over 0.2 eV (0.61 on average) were 25% off, and 100% had the right sign. So rev-vdW-DF2 missed our pass mark (0.2 eV and 25%, with differences under 50% off and 85% right in sign). Trends between faces are barely tested. No measured case had a halogen, a precursor or a large ligand, or was on Mo or a compound.", "That check is of clean faces. Among spectators only two values were checked, water's binding among O on Ru and CO's barrier to burning among O on Rh (with 0.44 of a layer, against the measured 0.5), and the mean absolute error was 0.18 eV (20% of the mean size) in rev-vdW-DF2, 0.33 (37%) in r²SCAN+rVV10, 0.18 (21%) in optB88-vdW and 0.27 (30%) in RPBE. These are too few for a pass.", "A lower arrangement may exist. A fragment that is no step's reactant has seldom had such a start.", "Of 161 random states and tops on covered faces, a search twice as long from another seed found one lower by over 0.1 eV for 29 (18%), by 1.12 eV at most, and only a higher one for 25. It found one for 1 of the 2 that had none.", "In 14 random cases with no spin in the narrower cells, VASP's r²SCAN+rVV10 gave the saddles' heights over their two ends within 0.008 eV of this program's on average (1.0% of their mean size), and 0.04 eV at worst."], "search": "The learned potential PET-MAD relaxed 56 starts, and then 32 changes to the lowest. The starts brought the free molecule down onto the layer or into a hole in it, or took its poses from the clean face, so a lower form may lie behind a barrier. Some were set aside, as it broke up (6 starts). Another learned potential relaxed the lowest again. DFT relaxed 5 of the proposed structures.", "reaction": "SiH3Cl(g) → SiH3Cl*", "its_energy_eV": {"covered": {"rev-vdW-DF2": -1.64, "r²SCAN+rVV10": -1.8, "optB88-vdW": -1.61, "RPBE": -0.66, "range": "1.14 eV, 80% of their mean size (0.19 eV without RPBE)", "signs": "agree"}}, "entrance": "PET-MAD pressed the molecule through the layer onto the slab and lifted it off in several ways, and DFT relaxed only the highest point of the lowest one or two, with the height of its centre held and springs that keep its bonds from stretching far, which can raise it. A point whose layer then moved by over 0.8 Å is passed over, so the easiest way in may be lower. It lay 6.1 Å from the slab, and at -0.12 eV against the free molecule in rev-vdW-DF2. So no clear barrier over the gas was seen, but the potential may hide one further in. The layer moved by up to 0.4 Å in that relaxation, so a point further in may lie higher.", "in_rev-vdW-DF2": {"bonded": "Si to 1 Co; H to 1 Co; Cl to 1 Co", "bonds_to_the_slab_Å": {"Si1–Co(s)": [2.22], "H4–Co(s)": [1.54], "Cl5–Co(s)": [2.36]}, "own_bonds_Å": {"Si1–H2": 1.51, "Si1–H3": 1.5, "Si1–H4": 1.85, "Si1–Cl5": 2.3}, "bader_charge_e": -0.27, "bader_charges_e": {"Si1": 2.0, "H2": -0.65, "H3": -0.64, "H4": -0.3, "Cl5": -0.66}, "work_function_eV": {"the_layer_alone": 4.06, "with_it": 4.2}, "wavenumbers_cm-1": "92 126 143 185 273 320 460 492 690 743 843 928 1752 2042 2133", "to_the_nearest_spectators_Å": ["H4–H(l) 2.26", "Cl5–H(l) 2.61", "H2–H(l) 2.85"], "structure_Å": "Si1 0.00 0.00 1.97; H2 -1.01 0.93 2.59; H3 0.83 -0.47 3.12; H4 1.25 1.22 1.39; Cl5 -1.36 -1.86 2.04; Co(s) 0.85 0.64 0.03; Co(s) -2.16 -2.42 -0.11; H(l) 2.95 2.54 2.08; H(l) -3.92 -1.86 2.51; H(l) -3.29 2.58 2.11"}, "notes": ["So that value says nothing of the layer's effect, and isn't given."], "doubts": ["Some of these results are doubtful; see the notes after them."], "notes_on_the_results": {"doubts": ["On PET-MAD 6 of 56 starts of SiH3Cl* broke up, so it may split where it reaches the slab, as most of those starts put it in a ready hole in the layer. Its state is only the lowest that stayed whole."]}, "run_times": ["a search for a fragment's layers with the learned potential PET-MAD (288 atoms): 15,707 s on 16 vCPUs (AMD EPYC).", "anneals by molecular dynamics, and relaxations with a learned potential, and not DFT (176 atoms): 137 s on one shared H100.", "relaxations with a learned potential, and not DFT, 2 runs (176 to 181 atoms): 2 s each on one shared H100.", "rev-vdW-DF2 relaxation of a slab in our DFT code, 9 runs (176 to 181 atoms): 247 to 2,145 s each on 16 vCPUs (AMD EPYC, Intel Xeon).", "rev-vdW-DF2 single point on a slab in our DFT code, with a search for lower electronic states, 6 runs (176 to 181 atoms): 63 to 3,667 s each on 16 vCPUs (AMD EPYC, Intel Xeon).", "a search for a fragment's poses with the learned potential PET-MAD (133 atoms): 544 s on 16 vCPUs (AMD EPYC).", "a search for a fragment's poses among spectators with the learned potential PET-MAD (181 atoms): 2,083 s on 16 vCPUs (Intel Xeon).", "r²SCAN+rVV10 single point on a slab in our DFT code, with a search for lower electronic states, 4 runs (176 to 181 atoms): 243 to 628 s each on 16 vCPUs (AMD EPYC, Intel Xeon).", "optB88-vdW single point on a slab in our DFT code, with a search for lower electronic states, 4 runs (176 to 181 atoms): 72 to 114 s each on 16 vCPUs (AMD EPYC, Intel Xeon).", "RPBE single point on a slab in our DFT code, with a search for lower electronic states, 4 runs (176 to 181 atoms): 54 to 72 s each on 16 vCPUs (AMD EPYC).", "rev-vdW-DF2 force constants of an adsorbate by finite differences in our DFT code (181 atoms): 2,299 s on 16 vCPUs (Intel Xeon).", "rev-vdW-DF2 relaxation with a molecule's height held in our DFT code, with the learned potential PET-MAD choosing the steps, 2 runs (181 atoms): 184 to 198 s each on 16 vCPUs (AMD EPYC)."]}